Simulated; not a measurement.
{"film": "amorphous Ga–Zn oxide (Ga:Zn = 2:1)", "defect": "one H in an oxygen vacancy", "method": "Plane-wave PAW DFT in VASP 6.6.1, with the potentials In_d, Ga_d_GW, Zn, O and H, at 450 eV, in a periodic amorphous cell of about 72 metal atoms, made self-consistent at the one k-point (¼, ¼, ¼). Each run begins with a rough one in PBEsol, which in a charged cell gives a BRMIX warning, as it starts from neutral atoms. Every run is a single point at a structure that r²SCAN relaxed in our DFT code, in a cell that a learned potential had quenched. A defect's structure is a minimum from a search about one site. It needn't be the lowest there, nor its charge the stable one. The cell has one defect for about 100 O, and a uniform background cancels any charge. Its O are matched to the perfect film's by the least movement, which also names any vacant site, and a distance from the defect is from the nearest of that site and its H. r²SCAN and LAK are meta-GGAs, and HSE06 is a screened hybrid. A quadrupole coupling, as NMR sees it, is C_Q = eQV_zz/h, where V_zz is the largest principal value in size of the electric field gradient at the nucleus, with the atoms at rest and no spin. η is that tensor's asymmetry, from 0 to 1, and near 1 the sign of C_Q means little. Q is 2.85783 for ²H, −25.58 for ¹⁷O, 772 for ¹¹⁵In, 107 for ⁷¹Ga and 122 for ⁶⁷Zn, in mb (Pyykkö, Mol. Phys. 116, 1328, 2018), the last good to 8%. The cores are frozen, so their polarisation is left out. The atoms described are any H, any hydroxyl's O, the nearest metal to any H on metal and, where electrons are trapped, the nearby metal or pair of metals whose spheres gain most s electrons in r²SCAN. Beside an H, those must also match the metals that hold the electrons in our DFT code. If that leaves no O or no metal, the most changed one is added, which is that within 4 Å whose 1s level the defect moves most, up or down. In, Ga and Zn count as bonded to O within 2.65, 2.35 and 2.5 Å, and to H within 2.45, 2.2 and 2.25, and H to O within 1.3.", "film's_making": "The film is modelled by 8 cubic, periodic and stoichiometric cells of 168 atoms, with no surface and no hydrogen of their own. A learned potential cooled each from a melt, at 10 K/ps from 1,900 to 700 K, at no pressure. r²SCAN relaxed the cells to zero pressure, though a cube keeps a shear stress of about 1 GPa, and aged them: it put a vacancy (neutral, and +2) or a proton at each O, or a hydride beside each metal atom, relaxed, undid that and relaxed again, and kept any form that was over 0.04 eV lower with no O–O or metal–metal bond. A wider search can still find lower ones. A sputtered or ALD film isn't made so, and its structure may differ.", "known_errors": "Against PySCF's r²SCAN with all electrons in 11 small molecules, the gradients at In, Ga and Zn were on average 10 to 12% too small with the usual potentials, and 2 to 4% with semicore ones, which free the next s and p shells. With either they were about 4% too small at O, and 3% too large at H. In four cells of amorphous InGaZnO₄, semicore potentials raised In's by 10%, Ga's by 9% and Zn's by 4%. No value here is corrected for that. In five defects' cells with the usual potentials, a cutoff of 600 eV or four k-points moved an element's in r²SCAN by under 1% on average. No larger cell was tried, and no second code has repeated a film.", "lab_check": "Against seven measured couplings of Zn, Ga and O in crystalline oxides and hydroxides, r²SCAN's median miss was 20%, which misses our bar of 15%, LAK's 20% and HSE06's 18%. r²SCAN's were 20 to 26% too small at three Ga, 43% at the one Zn, and up to 17% too large at three O. With semicore potentials, which we tried afterwards, its median miss was 18%. We found none at In or H, or in a film.", "series": "Quadrupole couplings: single H atoms in oxygen vacancies in amorphous Ga–Zn oxide (Ga:Zn = 2:1)", "cell": {"name": "cell 8, site 148", "atoms_with_no_defect": "Ga48 Zn24 O96", "side_Å": 12.94, "film's_density_g/cm³": 5.08}, "charge": "−1", "hydrogen_is": "H on metal", "metals_about_the_vacant_site_in_the_perfect_film": "Ga2Zn", "atoms_within_4_Å_of_the_defect_or_described_below,_by_their_numbers_in_this_cell,_xyz_in_Å": "the vacant site: -2.79 -2.84 -0.86; H 167: 0.00 0.00 0.00; Zn 57: -1.61 -3.28 -0.82; Ga 35: -3.93 -3.56 -0.54; Ga 32: -0.71 0.10 1.41; O 124: -1.90 -1.27 -0.99; Zn 49: 0.89 -1.59 -0.55; O 156: -4.64 -1.80 -0.30; Ga 40: -3.34 -0.54 0.01; Zn 62: 2.18 0.42 1.42; O 140: 0.68 -0.23 2.55; O 78: 0.46 -1.11 -2.41; O 115: -0.89 1.96 1.63; O 112: 2.58 -0.94 0.08; O 166: 1.85 2.03 0.37; Ga 31: -1.30 -0.35 -2.42; Ga 28: 0.20 2.89 0.44; O 109: -4.45 -4.14 1.19; O 163: -2.34 -0.70 1.65; O 97: -0.51 -3.98 -2.45; O 81: -0.02 -3.02 0.31; O 116: -5.18 -4.47 -1.72; O 158: -0.94 2.78 -1.03; O 130: -1.72 -1.64 -3.79; Zn 69: 2.52 1.93 -1.44; O 94: -3.32 0.87 -1.21; Ga 16: -0.12 -2.54 -3.47; Zn 64: -5.17 -3.98 -3.53; O 75: -1.07 -5.64 1.12; O 100: 1.24 2.30 -2.81; O 141: -1.44 1.19 -3.39; Ga 15: -0.56 2.71 -2.80; O 96: -4.66 -0.86 -3.73; Zn 54: -2.82 2.76 -0.55", "about_this_form": ["Its H is bonded as at charge +1, and metals nearby trap the two further electrons. Except in Ga-rich films with no In, such forms nearly always lie over their site's form at +1 in HSE06, even with the Fermi level at the conduction edge.", "The film doesn't go back once this defect is undone, so its changes include a lasting rearrangement."], "nuclei": [{"nucleus": "²H of atom 167", "is": "an H on metal", "neighbours_(and_how_many_O_each_metal_has)": "Ga at 1.58 Å (3 O), Zn at 1.90 Å (3 O); nearest O at 2.49 and 2.65 Å", "C_Q_MHz": {"r²SCAN": 0.072, "LAK": 0.074, "HSE06": 0.073}, "η": {"r²SCAN": 0.25, "LAK": 0.23, "HSE06": 0.27}}, {"nucleus": "¹⁷O of atom 75", "is": "the most changed O within 4 Å", "neighbours_(and_how_many_O_each_metal_has)": "Ga at 1.85 Å (4 O), Zn at 1.87 Å (4 O), Zn at 1.95 Å (4 O)", "from_the_defect_Å": 3.83, "in_the_perfect_film": "Zn at 1.93 Å (4 O), Ga at 1.99 Å (4 O), Zn at 1.99 Å (4 O), Zn at 2.09 Å (4 O)", "moved_from_there_Å": 0.43, "in_the_perfect_film_in_r²SCAN": {"C_Q_MHz": -1.41, "η": 0.82}, "C_Q_MHz": {"r²SCAN": 4.85, "LAK": 4.51, "HSE06": 5.04}, "η": {"r²SCAN": 0.18, "LAK": 0.19, "HSE06": 0.18}}, {"nucleus": "⁷¹Ga of atom 32", "is": "the nearest metal to an H on metal", "neighbours": "O at 1.82, 1.84 and 1.88 Å; H at 1.58 Å; nearest metal Zn at 2.90 Å", "from_the_defect_Å": 1.58, "in_the_perfect_film": "O at 1.82, 1.83, 1.86 and 1.87 Å; nearest metal Ga at 2.92 Å", "moved_from_there_Å": 0.25, "in_the_perfect_film_in_r²SCAN": {"C_Q_MHz": -14.5, "η": 0.66}, "C_Q_MHz": {"r²SCAN": 10.5, "LAK": 10.7, "HSE06": 10.8}, "η": {"r²SCAN": 0.72, "LAK": 0.72, "HSE06": 0.72}}, {"nucleus": "⁷¹Ga of atom 35", "is": "a metal with a share of the trapped electrons", "neighbours": "O at 1.90, 1.92 and 1.94 Å; nearest metal Zn at 2.35 Å", "from_the_defect_Å": 1.39, "in_the_perfect_film": "O at 1.82, 1.83, 1.84 and 1.86 Å; nearest metal Ga at 2.72 Å", "moved_from_there_Å": 0.6, "s_electrons_gained_in_r²SCAN": 0.14, "in_the_perfect_film_in_r²SCAN": {"C_Q_MHz": -14.6, "η": 0.59}, "C_Q_MHz": {"r²SCAN": -26.9, "LAK": -27.6, "HSE06": -28.3}, "η": {"r²SCAN": 0.12, "LAK": 0.11, "HSE06": 0.12}}, {"nucleus": "⁶⁷Zn of atom 57", "is": "a metal with a share of the trapped electrons", "neighbours": "O at 1.98, 2.04 and 2.09 Å; nearest metal Ga at 2.35 Å", "from_the_defect_Å": 1.25, "in_the_perfect_film": "O at 1.85, 1.93, 2.05 and 2.09 Å; nearest metal Ga at 2.68 Å", "moved_from_there_Å": 0.69, "s_electrons_gained_in_r²SCAN": 0.07, "in_the_perfect_film_in_r²SCAN": {"C_Q_MHz": -26.7, "η": 0.42}, "C_Q_MHz": {"r²SCAN": -25.8, "LAK": -26.1, "HSE06": -27.5}, "η": {"r²SCAN": 0.35, "LAK": 0.35, "HSE06": 0.33}}], "other_atoms_within_4_Å": {"columns": "the atom (and its neighbours), its distance from the defect in Å, C_Q in MHz in the perfect film in r²SCAN, the same here in r²SCAN, LAK and HSE06, and η here in r²SCAN", "rows": ["O 124 (Ga2Zn) 1.81 -4.60 5.07 4.80 5.17 0.72", "Zn 49 (3 O and 1 H, was 4 O) 1.90 31.6 37.4 37.7 37.5 0.20", "O 156 (Ga2Zn) 2.20 4.46 4.62 4.27 4.81 0.15", "Ga 40 (5 O, was 4 O) 2.53 13.7 6.9 7.0 7.1 0.87", "Zn 62 (4 O) 2.63 10.9 13.4 13.6 13.5 0.13", "O 140 (Ga2Zn) 2.65 5.99 5.25 4.90 5.43 0.55", "O 78 (Ga2Zn) 2.69 2.57 3.76 3.55 3.83 0.30", "O 115 (Ga2Zn) 2.70 4.47 4.85 4.51 5.05 0.61", "O 112 (GaZn2) 2.74 4.93 5.03 4.71 5.18 0.31", "O 166 (GaZn3, was GaZn2) 2.77 4.06 4.01 3.82 4.09 0.62", "Ga 31 (4 O, was 5 O) 2.77 14.9 -30.1 -30.4 -31.5 0.54", "Ga 28 (4 O) 2.93 19.1 17.5 17.4 18.0 0.46", "O 109 (Ga3) 2.94 4.34 5.43 5.08 5.63 0.44", "O 163 (Ga3) 2.95 5.25 4.83 4.50 4.99 0.72", "O 97 (Ga2Zn) 3.00 4.88 4.93 4.52 5.11 0.77", "O 81 (GaZn2) 3.01 -3.84 4.38 4.01 4.52 0.83", "O 116 (Ga2Zn) 3.02 5.41 5.62 5.20 5.81 0.41", "O 158 (Ga2Zn) 3.11 5.71 5.43 5.10 5.60 0.51", "O 130 (Ga3) 3.34 6.07 5.86 5.45 6.06 0.52", "Zn 69 (4 O) 3.49 24.1 25.1 25.7 25.6 0.14", "O 94 (Ga2Zn, was Ga3) 3.64 4.37 4.99 4.84 5.08 0.68", "Ga 16 (4 O) 3.74 12.5 16.1 16.1 16.7 0.70", "Zn 64 (4 O) 3.76 -20.0 -26.7 -26.9 -27.9 0.73", "O 100 (Ga2Zn) 3.84 5.33 5.26 4.77 5.48 0.19", "O 141 (Ga2Zn) 3.87 5.58 6.05 5.67 6.22 0.41", "Ga 15 (4 O) 3.93 -7.6 -10.6 -10.5 -11.2 0.45", "O 96 (Ga3) 3.96 5.35 5.90 5.54 6.10 0.36", "Zn 54 (4 O, was 3 O) 3.99 49.8 51.7 52.8 51.6 0.21"]}, "run_times": ["r²SCAN ground state, with core levels and field gradients, in VASP, 2 runs (168 atoms): 736 to 889 s each on 16 vCPUs (AMD EPYC).", "LAK ground state, with core levels and field gradients, in VASP (168 atoms): 805 s on 16 vCPUs (AMD EPYC).", "HSE06 ground state, with core levels and field gradients, in VASP (168 atoms): 3,488 s on 16 vCPUs (Intel Xeon)."]}